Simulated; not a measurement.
{"reaction": "Sb(OEt)3 + H2O → Sb(OH)(OEt)2 + EtOH", "what": "Exchange of OEt in triethoxoantimony with H2O, in the gas", "ligands": {"OEt": "ethoxo", "OH": "hydroxo"}, "about": "Each species is calculated as one uncharged molecule in vacuum, in its lowest form found, whatever its form in a real solid, liquid or vapour. Molecules are chosen to fill series, and some have never been made.", "series": ["Exchange of OEt in M(OEt)3 with H2O, in the gas", "Exchange of X in SbX3 with H2O, in the gas", "Exchange of OEt in Sb(OEt)3 with a co-reactant, in the gas"], "method": {"program": "The DFT code, in Gaussian basis sets, with all electrons and scalar relativity (X2C).", "structures": "Shapes, conformers and spins were searched with the learned potential OrbMol-v2. The lowest few of each spin were then relaxed in PBE0-D3(BJ), which also gave the harmonic vibrations. That used x2c-TZVPPall on C and H, and the energies' basis on other atoms.", "energies": "Single points on those structures, each with a search for lower electronic states, in x2c-TZVPPall (quadruple zeta from K on) with added diffuse functions, and with no counterpoise correction. Open shells are unrestricted, and so is a singlet where that lowers it. Each species has the spin that is lowest in ωB97M-V, which is the main method. ωB97M(2) is a double hybrid.", "CCSD(T)": "On restricted Hartree–Fock orbitals, in x2c-TZVPPall, plus MP2's change on going to x2c-QZVPPall with added diffuse functions. Hf to Hg instead have cc-pwCVTZ-PP and cc-pwCVQZ-PP, with core potentials. The valence is correlated, with any shells just under it, and the rest is frozen. It isn't extrapolated to a complete basis.", "thermal_terms": "An ideal gas at 1 bar, of rigid rotors with PBE0-D3(BJ)'s unscaled harmonic vibrations. The entropy of modes under about 100 cm⁻¹ is damped by Grimme's formula. Only one conformer counts, so entropies and free energies of floppy molecules are rough. All the methods share these terms, and the spin–orbit shift.", "charges_and_bond_orders": "Intrinsic charges and spin populations come from the DFT code's own form of intrinsic atomic orbitals, and bond orders are Wiberg–Mayer indices in similar orbitals.", "spin_orbit_coupling": "Its shift is that of self-consistent two-component PBE0, in a triple-zeta basis with spin–orbit core potentials on heavy atoms. A light degenerate radical has its first-order lowering instead, and a free F, Cl or Br atom has its hydride's shift plus that lowering (an atom's from the DFT code's built-in PBE atom)."}, "check_against_measurements": "This reaction counts as unchecked, as the check had too few cases like it. On 30 measured exchange enthalpies (nearly all the mean, per ligand, of replacing all of a centre's halides, methyls or hydrides with HF or water), ωB97M-V is off by a mean of 5 kJ/mol (11%), and passes the marks that were set beforehand.", "check_of_the_search": "Of 139 random reactions that were searched again, with 2.5 times the effort and other random starts, 0 of 263 species and 2 of 32 saddles came out over 4 kJ/mol lower. The largest fall in a barrier was 41 kJ/mol (13%). The reaction enthalpies moved by a mean of 0.1 kJ/mol (0.04%). That leaves out 1 whose repeat hadn't ended.", "products_less_reactants": {"enthalpy_at_298_K_kJ_per_mol": {"ωB97M-V": 2.2, "PBE0-D3(BJ)": 1.3, "r²SCAN-D4": 0.6, "ωB97M(2)": 3.6, "CCSD(T)": 6.1}, "agreement": "The 5 values leave its sign open, as at least one is within 4 kJ/mol of zero. They span 6 kJ/mol.", "its_parts_kJ_per_mol": {"ωB97M-V electronic energy": 1.2, "spin–orbit shift": 0.0, "PBE0-D3(BJ) zero-point energy": 4.8, "heating to 298 K": -3.8}, "PBE0-D3(BJ)_entropy_at_298_K_J_per_mol_K": 25, "ωB97M-V_Gibbs_energy_at_1_bar_kJ_per_mol": {"298 K": -5, "500 K": -12, "700 K": -19}, "D3(BJ)_dispersion's_part_of_PBE0's_value_kJ_per_mol": 7.8}, "barrier": {"path": "One step, in the reactant's spin, in which one molecule of the co-reactant binds to the centre, and passes a hydrogen to the leaving ligand's donor atom. No other mechanism was searched, and one may be faster. Any complex of the two reactants isn't calculated here. Where a Lewis acid meets a base such as NH3 or H2O, the barrier from their complex can be higher by 100 kJ/mol or more.", "search": "It's the lowest found in 48 tries with the learned potential OrbMol-v2, refined in PBE0-D3(BJ). Only the potential's own saddle, which lies close by, was followed downhill to both sides.", "check_against_measurements": "This kind of step is unchecked, as the check had no such case. A check on 9 measured activation energies (of β-hydride elimination from alkyls of B, Al and Ga, and of the decay of SiH4, Si2H6 and GeH4) missed its marks, as only 5 gave a saddle in PBE0. With ωB97M-V added for such saddles, 9 of the same cases give one, and ωB97M-V is off by a mean of 10 kJ/mol (6.3%), and most on Si2H6, whose saddle lies under its products. Its changes between like molecules are 83% off, and too few are clear for a verdict.", "from_the_separate_reactants_to_the_saddle_without_tunnelling": {"enthalpy_at_298_K_kJ_per_mol": {"ωB97M-V": 39.1, "PBE0-D3(BJ)": 33.0, "r²SCAN-D4": 25.0, "ωB97M(2)": 42.1, "CCSD(T)": 43.7}, "agreement": "The 5 values agree on its sign. They span 19 kJ/mol, or 48% of ωB97M-V's.", "its_parts_kJ_per_mol": {"ωB97M-V electronic energy": 42.0, "spin–orbit shift": 0.2, "PBE0-D3(BJ) zero-point energy": 3.2, "heating to 298 K": -6.2}, "PBE0-D3(BJ)_entropy_at_298_K_J_per_mol_K": -167, "ωB97M-V_Gibbs_energy_at_1_bar_kJ_per_mol": {"298 K": 89, "500 K": 123, "700 K": 156}, "D3(BJ)_dispersion's_part_of_PBE0's_value_kJ_per_mol": -8.3}, "saddle_in_PBE0-D3(BJ)": {"imaginary_wavenumber_cm⁻¹": 373, "breaking": [{"bond": "O–H", "length_Å": 1.361, "order": 0.3}, {"bond": "Sb–O", "length_Å": 2.187, "order": 0.39}], "forming": [{"bond": "O–H", "length_Å": 1.084, "order": 0.53}, {"bond": "Sb–O", "length_Å": 2.284, "order": 0.37}], "moving_hydrogen's_intrinsic_charge_e": 0.37, "centre's_intrinsic_charge_e": 1.44, "atoms_Å": "Sb 0.000 0.000 0.000; C -1.823 -3.394 -0.625; C -0.402 -2.893 -0.747; O -0.104 -1.948 0.259; H -1.994 -3.822 0.364; H -2.523 -2.571 -0.775; H -2.025 -4.163 -1.375; H 0.301 -3.729 -0.636; H -0.245 -2.465 -1.744; C -1.405 0.657 -3.552; C -1.886 0.933 -2.147; O -1.461 -0.087 -1.260; H -1.806 1.403 -4.243; H -1.732 -0.330 -3.882; H -0.317 0.698 -3.596; H -1.529 1.914 -1.822; H -2.980 0.941 -2.112; C 3.462 -1.616 -2.384; C 2.745 -1.174 -1.133; O 1.544 -0.490 -1.470; H 3.741 -0.760 -3.000; H 2.823 -2.273 -2.976; H 4.371 -2.161 -2.123; H 2.461 -2.030 -0.518; H 3.383 -0.522 -0.525; O 0.853 1.696 -1.269; H 1.577 0.587 -1.583; H 1.274 2.376 -0.741"}}, "rates": {"method": "Transition-state theory for this one path, with no tunnelling or recrossing, for a free precursor molecule in 100 Pa of the co-reactant. It's capped where the step or its reverse would outrun the collisions of hard spheres 5 Å across. Where the two bind by over about 90 kJ/mol, most of the precursor can be held as their complex, and reacts more slowly than this. It's the forward rate alone, in the high-pressure limit, so a small molecule at a reactor's pressure can be far slower, and a surface far faster. The rates aren't checked against measurements, and an error of 10 kJ/mol changes one 8-fold at 300 °C. The methods share their entropies, whose error can be tenfold too, and isn't in the spread.", "200 °C": {"log10_of_the_rate_per_s": {"ωB97M-V": -3.1, "PBE0-D3(BJ)": -2.4, "r²SCAN-D4": -1.5, "ωB97M(2)": -3.4, "CCSD(T)": -3.6}, "spread_across_methods_in_powers_of_ten": 2.1, "in_ωB97M-V": {"set_by": "the saddle", "ΔH_kJ_per_mol": 39, "log10_of_the_prefactor_of_exp(−ΔH/RT)_per_s": 1.2}}, "300 °C": {"log10_of_the_rate_per_s": {"ωB97M-V": -2.2, "PBE0-D3(BJ)": -1.7, "r²SCAN-D4": -1.0, "ωB97M(2)": -2.5, "CCSD(T)": -2.7}, "spread_across_methods_in_powers_of_ten": 1.7, "in_ωB97M-V": {"set_by": "the saddle", "ΔH_kJ_per_mol": 39, "log10_of_the_prefactor_of_exp(−ΔH/RT)_per_s": 1.3}}, "400 °C": {"log10_of_the_rate_per_s": {"ωB97M-V": -1.6, "PBE0-D3(BJ)": -1.2, "r²SCAN-D4": -0.6, "ωB97M(2)": -1.9, "CCSD(T)": -2.0}, "spread_across_methods_in_powers_of_ten": 1.4, "in_ωB97M-V": {"set_by": "the saddle", "ΔH_kJ_per_mol": 40, "log10_of_the_prefactor_of_exp(−ΔH/RT)_per_s": 1.4}}}, "species": [{"species": "Sb(OEt)3", "name": "triethoxoantimony", "formula": "C6H15O3Sb", "spin": "singlet", "starts_relaxed": {"by the learned potential": 48, "by DFT, until clearly higher": 3}, "in_PBE0-D3(BJ)": {"bonds_to_the_centre": [{"ligand": "OEt", "count": 1, "distances_Å": {"Sb–O": 1.95}, "bond_order": 0.75, "relaxed_force_constant_N_per_m": 307, "ligand's_intrinsic_charge_e": -0.49}, {"ligand": "OEt", "count": 1, "distances_Å": {"Sb–O": 1.936}, "bond_order": 0.78, "relaxed_force_constant_N_per_m": 326, "ligand's_intrinsic_charge_e": -0.47}, {"ligand": "OEt", "count": 1, "distances_Å": {"Sb–O": 1.96}, "bond_order": 0.72, "relaxed_force_constant_N_per_m": 300, "ligand's_intrinsic_charge_e": -0.49}], "angles_degrees": {"O–Sb–O": [93, 96, 101]}, "centre's_charge_e": {"intrinsic": 1.45, "Bader": 1.91}, "dipole_moment_D": 1.33, "highest_filled_level_eV": -7.47, "orbital_gap_eV": 6.8, "zero_point_energy_kJ_per_mol": 552.6, "entropy_at_298_K_J_per_mol_K": 515, "strongest_harmonic_infrared_bands_[cm⁻¹,km/mol]": [[613, 88], [932, 81], [1091, 306], [1127, 78], [1136, 145]], "atoms_Å": "Sb 0.000 0.000 0.000; C -0.386 -4.102 -1.075; C -0.678 -2.628 -1.218; O -0.157 -1.942 -0.096; H 0.690 -4.277 -1.029; H -0.835 -4.493 -0.160; H -0.792 -4.656 -1.924; H -0.234 -2.245 -2.145; H -1.760 -2.461 -1.285; C -1.967 1.891 -2.707; C -2.095 0.525 -2.075; O -1.714 0.558 -0.707; H -2.329 1.869 -3.737; H -0.922 2.206 -2.717; H -2.550 2.627 -2.151; H -3.135 0.184 -2.102; H -1.493 -0.196 -2.635; C 2.375 -0.399 -3.487; C 2.122 -0.428 -1.999; O 0.892 0.218 -1.732; H 2.407 0.630 -3.849; H 1.580 -0.924 -4.020; H 3.327 -0.880 -3.724; H 2.102 -1.466 -1.643; H 2.940 0.080 -1.471"}}, {"species": "H2O", "name": "water", "formula": "H2O", "smiles": "O", "spin": "singlet"}, {"species": "Sb(OH)(OEt)2", "name": "diethoxo(hydroxo)antimony", "formula": "C4H11O3Sb", "spin": "singlet", "starts_relaxed": {"by the learned potential": 40, "by DFT, until clearly higher": 3}, "in_PBE0-D3(BJ)": {"bonds_to_the_centre": [{"ligand": "OH", "count": 1, "distances_Å": {"Sb–O": 1.945}, "bond_order": 0.78, "relaxed_force_constant_N_per_m": 332, "ligand's_intrinsic_charge_e": -0.49}, {"ligand": "OEt", "count": 1, "distances_Å": {"Sb–O": 1.946}, "bond_order": 0.76, "relaxed_force_constant_N_per_m": 315, "ligand's_intrinsic_charge_e": -0.48}, {"ligand": "OEt", "count": 1, "distances_Å": {"Sb–O": 1.96}, "bond_order": 0.72, "relaxed_force_constant_N_per_m": 307, "ligand's_intrinsic_charge_e": -0.49}], "angles_degrees": {"O–Sb–O": [89, 96, 101]}, "centre's_charge_e": {"intrinsic": 1.46, "Bader": 1.91}, "dipole_moment_D": 1.7, "highest_filled_level_eV": -7.66, "orbital_gap_eV": 6.82, "zero_point_energy_kJ_per_mol": 403.6, "entropy_at_298_K_J_per_mol_K": 458, "strongest_harmonic_infrared_bands_[cm⁻¹,km/mol]": [[574, 91], [871, 96], [1090, 170], [1103, 84], [1132, 109]], "atoms_Å": "Sb 0.000 0.000 0.000; O -1.887 -0.407 -0.240; H -2.173 -1.030 0.435; C -0.493 -3.144 -2.136; C 0.327 -2.795 -0.916; O 0.813 -1.465 -0.990; H -0.816 -4.187 -2.093; H 0.097 -3.003 -3.043; H -1.377 -2.509 -2.197; H 1.199 -3.452 -0.839; H -0.265 -2.945 -0.004; C 0.767 -2.185 3.569; C 1.131 -1.347 2.369; O -0.057 -0.912 1.734; H 0.192 -3.060 3.263; H 1.668 -2.527 4.084; H 0.164 -1.607 4.271; H 1.745 -1.934 1.674; H 1.733 -0.484 2.686"}}, {"species": "EtOH", "name": "ethanol", "formula": "C2H6O", "smiles": "CCO", "spin": "singlet"}], "run_times": ["search over shapes, conformers and spins, with the learned potential OrbMol-v2, 4 runs (3 to 25 atoms): 13 to 200 s each on 4 vCPUs (AMD EPYC, Intel Xeon).", "PBE0-D3(BJ) relaxations and vibrations, in the DFT code (25 atoms): 173 s on 16 vCPUs (AMD EPYC).", "single points in four functionals, with PBE0's charges and bond orders, in the DFT code, 2 runs (25 to 28 atoms): 76 to 93 s each on 16 vCPUs (AMD EPYC).", "PBE0-D3(BJ) relaxations and vibrations, in the DFT code, 2 runs (3 to 9 atoms): 7 to 13 s each on 4 vCPUs (AMD EPYC).", "single points in four functionals, with PBE0's charges and bond orders, in the DFT code, 2 runs (3 to 9 atoms): 13 to 28 s each on 4 vCPUs (AMD EPYC).", "PBE0-D3(BJ) relaxations and vibrations, in the DFT code (19 atoms): 218 s on 8 vCPUs (AMD EPYC).", "single points in four functionals, with PBE0's charges and bond orders, in the DFT code (19 atoms): 90 s on 8 vCPUs (AMD EPYC).", "PBE0 single points without and with spin–orbit coupling, in the DFT code, 3 runs (19 to 28 atoms): 9 to 15 s each on 8 vCPUs (AMD EPYC).", "CCSD(T) in a triple-zeta basis, and MP2 in a quadruple-zeta one, in the DFT code, 2 runs (25 to 28 atoms): 29 to 46 s each on one H200.", "PBE0 single points without and with spin–orbit coupling, in the DFT code, 2 runs (3 to 9 atoms): 3 to 4 s each on 4 vCPUs (AMD EPYC).", "CCSD(T) in a triple-zeta basis, and MP2 in a quadruple-zeta one, in the DFT code (3 atoms): 3 s on 4 vCPUs (AMD EPYC).", "CCSD(T) in a triple-zeta basis, and MP2 in a quadruple-zeta one, in the DFT code (19 atoms): 324 s on 16 vCPUs (AMD EPYC).", "CCSD(T) in a triple-zeta basis, and MP2 in a quadruple-zeta one, in the DFT code (9 atoms): 7 s on 8 vCPUs (AMD EPYC).", "search for the saddle point, with the learned potential OrbMol-v2 (28 atoms): 862 s on 4 vCPUs (AMD EPYC).", "PBE0-D3(BJ) saddle search and vibrations, in the DFT code (28 atoms): 97 s on 16 vCPUs (AMD EPYC)."]}